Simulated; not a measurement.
{"formula": "CuGaS2", "space_group": "I-42d", "property": "the optical frequencies, with the atoms that move in each", "method": {"name": "lattice dynamics at Γ, starting from the crystal as relaxed in rev-vdW-DF2", "program": "VASP 6.6.1", "run_in": "rev-vdW-DF2", "as_run": ["VASP calculated the vibrations at Γ from displacements in rev-vdW-DF2, for the relaxed crystal."], "in_general": "The harmonic frequencies at the zone centre of the primitive cell are calculated in the ground state's own method and magnetic order, for a metal or an insulator. They leave out the longitudinal shift, anharmonicity and the rest of the zone, so they can't show that a crystal is stable. Against 15 or more crystals' measurements, r²SCAN's and HSE06's highest frequency was typically 2 or 3% off, more if soft. Our DFT code gives the force constants, or VASP the forces on displaced atoms, from which our own scripts take them. The scripts impose the crystal's symmetry and the acoustic sum rule, and find the modes."}, "notes": ["VASP calculated the vibrations at Γ from displacements in rev-vdW-DF2, for the relaxed crystal."], "values": {"lowest_optical_vibration_at_Γ_in_cm⁻¹": 77, "highest_vibration_at_Γ_without_the_longitudinal_shift_in_cm⁻¹": 346}, "structure": {"cell": {"a": 5.345, "c": 10.581}, "sites": [["Cu", "4a", 0, 0, 0], ["Ga", "4b", 0, 0, 0.5], ["S", "8d", 0.2476, 0.25, 0.125]], "relaxed_in": "rev-vdW-DF2", "starting_structure": "a measured one from the Crystallography Open Database"}, "notes_on_the_results": {"notes": ["Optical vibrations at Γ in cm⁻¹, each with the element that has the largest share of its kinetic energy: 77 (×2, 73% Cu), 95 (50% Cu), 103 (73% Cu), 114 (×2, 59% Ga), 166 (×2, 51% Cu), 193 (64% Ga), 252 (73% S), 265 (×2, 77% S), 290 (100% S), 297 (100% S), 317 (×2, 68% S), 329 (100% S), 337 (×2, 81% S), 342 (81% S), 346 (83% S). In a polar crystal these are the transverse frequencies.", "Each element's frequency in cm⁻¹, if one of its atoms moved in every primitive cell, all in step, with the other atoms held, as a root mean square over sites and directions: Cu 132, Ga 194 and S 284. The root mean square of all the frequencies at Γ, with the three acoustic ones as zero, is 233 cm⁻¹."]}, "run_times": {"this_calculation": ["VASP, rev-vdW-DF2 forces in one displaced cell for Γ phonons, 12 runs (8 atoms, 245 k-points): 2.1 to 4.1 min each on 16 vCPUs, summing to 36 min."]}}